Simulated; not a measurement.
{"property": "hyperfine couplings of a paramagnetic defect, as ESR and ENDOR would see them", "host": "diamond", "formula": "C", "defect": "Mg on a site of C", "symbol": "Mg_C", "charge": -1, "spin_S": "1/2", "method": "Every coupling is calculated by DFT, and not measured, in the plane-wave PAW program VASP 6.6.1 (a patched build), with the tensors as in Szász, Hornos, Marsman and Gali (Phys. Rev. B 88, 075202). Each is under its method's name: the screened hybrid HSE06; DD-PBE0, an unscreened hybrid with a share of 1/ε∞ = 0.173 of exact exchange (with ε∞ from r²SCAN in our DFT code); the meta-GGA r²SCAN; or the GGA PBEsol. With less exact exchange a trapped carrier tends to spread further. The cell has 216 sites, on r²SCAN's lattice from our DFT code, with the Γ point alone, a cutoff of 405 eV and the PAW files C and Mg_pv. The starting structure and the spin came from an earlier search over sites, shapes and spins, in r²SCAN and HSE06 in our DFT code. HSE06 relaxed it at that spin, aiming at forces under 0.05 eV/Å. Each method was then made self-consistent at that one structure and spin, from HSE06's orbitals. The contact term includes VASP's perturbative term for the core's polarisation at C, which VASP finds with a GGA's potential in every method. It leaves out the frozen core's polarisation at Mg. The calculation is scalar-relativistic, with no spin–orbit coupling, and so has no g shift and no orbital term. It has no vibrations either. Nuclear spins, moments and abundances are from EasySpin's table, after Stone (IAEA INDC(NDS)-0658 and 0650).", "lab_check": "For nuclei other than transition-metal guests' own, the method passed its check against 73 measured couplings of 45 centres: HSE06's median error in a coupling's size was 7%, with 65 within 30%. DD-PBE0's was 7%, r²SCAN's 10% and PBEsol's 19%. HSE06's median error in 16 measured quadrupole couplings' sizes was 8%, and 58 of 71 centres had the point group of their source's model. Signs weren't checked, and many of the measured values were read from abstracts or from others' tables. Another 8 measured centres have no finished calculation.", "known_error": "In tests in HSE06 on a few centres, the largest coupling of the atom with the most spin changed by up to 7% in a cell twice as large (5 centres, in SiC, AlN, Si₃N₄ and HfO₂), by up to 3% with a higher cutoff and finer grids (9 centres), and by under 1% when relaxed further (10). In the first two of those tests, weaker couplings changed by up to 11% and 6%. All of those were at the Γ point. For five more centres in smaller cells of InGaZnO₄, In₂O₃ and ZnO, three of them at a mean-value point, the higher cutoff and finer grids changed none by over 4%. In narrower gaps the spin reaches further, and the errors are larger: for Se⁺ in Si, in PBEsol, 512 sites on a mesh changed the nearest Si's coupling by about 20%, and a weaker one by over a factor of two. Each PAW file was tested on a few small radicals or free ions, against all-electron X2C in PySCF in the same functional, with the coupling's operator by our own code. Each isotope below has VASP's error in a for the worst test with s-like spin, and for the worst with pure p or d spin, whose a comes from polarisation alone, where there was such a test. Those errors are percentages of the all-electron HSE06 value, and a positive one lies on the side away from zero. With p or d spin, much of r²SCAN's and PBEsol's difference from HSE06 in a is this error in the core's treatment, so b and the atoms' spins compare the functionals more fairly. The field gradients weren't tested in that way. Quadrupole couplings of B, Zn, Ga, Ge and In may be somewhat off. Searching 61 defects again, with three times the random moves, found a lower state at 7 of their 183 stable charges (4%).", "definitions": "Couplings are for H = S·A·I, with the state's whole spin S, and include the sign of the isotope's magnetic moment. The isotropic part a is the contact term. The axial part b is half of the dipolar principal value of largest size, so an axial tensor has a + 2b along its axis and a − b across it. At g = 2, 28.0 MHz splits a line by 1 mT. Vzz is the electric field gradient's principal value of largest size, and η is |Vxx − Vyy|/|Vzz|. In the methods other than HSE06, b and Vzz are from the principal values whose axes lie nearest to HSE06's. An atom's spin is the net spin, in electrons, of all the space that is nearer to it than to any other atom, so a vacancy's is shared among its neighbours. The parts by angular momentum are those within its PAW sphere, which misses much of a diffuse orbital and can take in some of a neighbour's. Places are in Å from the defect's middle. They and the axes are in the Cartesian frame of the primitive cell below. A small v is a vacancy.", "notes": ["In PBEsol a level is partly filled, or a filled one lies above an empty one, so there the state isn't a gapped ground state at this spin.", "A list of an atom's neighbours stops at twelve, so more can lie within its range of lengths."], "structure_in_HSE06": {"in_words": "One Mg lies on a 4-fold site of C, with 12 C at 1.83 to 2.57 Å.", "atoms_as_element_x_y_z_spin": ["Mg 0.00 0.00 0.00 0.06", "C -1.05 1.07 -1.05 0.04", "C -1.05 -1.05 1.07 0.04", "C 1.07 -1.05 -1.06 0.04", "C 1.08 1.09 1.08 0.52"]}, "spin_on_all_atoms_by_element": {"HSE06": {"C": 0.94, "Mg": 0.06}, "DD-PBE0": {"C": 0.94, "Mg": 0.06}, "r²SCAN": {"C": 0.94, "Mg": 0.06}, "PBEsol": {"C": 0.93, "Mg": 0.07}}, "isotopes": {"²⁵Mg": {"I": "5/2", "γ/2π_MHz/T": -2.608, "Q_barn": 0.199, "natural_abundance_percent": 10.0, "tests_on_radicals": {"with s-like spin": {"all_electron_a_in_HSE06_MHz": -177, "VASP's_error_percent": {"HSE06": 0, "r²SCAN": -6, "PBEsol": 0}}, "VASP's_error_in_b_in_HSE06_percent": 1}}, "¹³C": {"I": "1/2", "γ/2π_MHz/T": 10.708, "natural_abundance_percent": 1.07, "tests_on_radicals": {"with s-like spin": {"all_electron_a_in_HSE06_MHz": 288, "VASP's_error_percent": {"HSE06": 1, "r²SCAN": 9, "PBEsol": 5}}, "with pure p spin": {"all_electron_a_in_HSE06_MHz": 83.2, "VASP's_error_percent": {"HSE06": 5, "r²SCAN": 40, "PBEsol": 19}}, "VASP's_error_in_b_in_HSE06_percent": 3}}}, "about_the_shells": "No symmetry was imposed on the runs. The approximate point group has those of the crystal's operations that keep the nearby atoms within 0.07 Å (0.2 Å in a flexible network, if its bonds match), and the main spins and their couplings within 15%, in HSE06 or on a mesh if one was run. Spins and tensors are averaged over it, since the supercell and its k-point often have less symmetry than the defect. Where they split like nuclei by more than that, the group found is too low. A shell is the nuclei of one element that lie about as far from the defect's middle and whose principal values match within about 5% of the largest, by symmetry or by chance. Its values are their mean, and its place, neighbours and axis are those of one of them. Only the defect's own atoms, those with the most spin and the most strongly coupled are given, and none that lies nearly as close to the defect's image in the next cell. The values are for one frozen structure, whose spin can be gathered on fewer atoms than ESR finds. A real centre that hops or tunnels between like distortions shows their average, and one on another of the host's sites may differ.", "approximate_point_group": "C3v", "shells": [{"nucleus": "²⁵Mg", "count": 1, "role": "the defect's own", "place_Å": "0.00 0.00 0.00", "from_the_nearest_atom_with_the_most_spin_Å": 1.88, "neighbours": "12 C at 1.83 to 2.57 Å", "spin_on_each_atom": {"HSE06": 0.062, "DD-PBE0": 0.062, "r²SCAN": 0.06, "PBEsol": 0.067}, "spin_in_its_sphere_in_HSE06": {"s": -0.004, "p": 0.037, "d": 0.019}, "isotropic_a_MHz": {"HSE06": 10.1, "DD-PBE0": 9.09, "r²SCAN": 6.78, "PBEsol": 3.33}, "axial_b_MHz": {"HSE06": -7.23, "DD-PBE0": -7.09, "r²SCAN": -6.86, "PBEsol": -3.33}, "principal_values_in_HSE06_MHz": [17.4, 17.4, -4.32], "axis_of_b_in_HSE06": "0.58 0.58 0.58", "quadrupole_coupling_eQVzz/h_MHz": {"HSE06": 31.0, "DD-PBE0": 30.1, "r²SCAN": 28.9, "PBEsol": 16.8}, "η_in_HSE06": 0.0}, {"nucleus": "¹³C", "count": 1, "role": "the one with the most spin in HSE06", "place_Å": "1.08 1.09 1.08", "neighbours": "3 C at 1.48 to 1.49 Å and 1 Mg at 1.88 Å", "spin_on_each_atom": {"HSE06": 0.52, "DD-PBE0": 0.493, "r²SCAN": 0.488, "PBEsol": 0.297}, "spin_in_its_sphere_in_HSE06": {"s": 0.023, "p": 0.348}, "isotropic_a_MHz": {"HSE06": 79.6, "DD-PBE0": 68.3, "r²SCAN": 101, "PBEsol": 26.8}, "core's_part_of_a_in_HSE06_MHz": -76.5, "axial_b_MHz": {"HSE06": 64.4, "DD-PBE0": 61.4, "r²SCAN": 62.5, "PBEsol": 36.5}, "principal_values_in_HSE06_MHz": [208, 15.2, 15.2], "axis_of_b_in_HSE06": "0.58 0.58 0.58"}, {"nucleus": "¹³C", "count": 3, "place_Å": "2.69 0.89 2.69", "from_the_nearest_atom_with_the_most_spin_Å": 2.29, "neighbours": "4 C at 1.52 to 1.55 Å", "spin_on_each_atom": {"HSE06": 0.043, "DD-PBE0": 0.042, "r²SCAN": 0.042, "PBEsol": 0.027}, "spin_in_its_sphere_in_HSE06": {"s": 0.005, "p": 0.027}, "isotropic_a_MHz": {"HSE06": 34.8, "DD-PBE0": 32.9, "r²SCAN": 36.4, "PBEsol": 20.6}, "core's_part_of_a_in_HSE06_MHz": -5.28, "axial_b_MHz": {"HSE06": 5.66, "DD-PBE0": 5.49, "r²SCAN": 5.67, "PBEsol": 3.52}, "principal_values_in_HSE06_MHz": [46.1, 29.3, 28.9], "axis_of_b_in_HSE06": "0.62 0.48 0.62"}, {"nucleus": "¹³C", "count": 3, "place_Å": "1.80 0.00 1.80", "from_the_nearest_atom_with_the_most_spin_Å": 1.49, "neighbours": "4 C at 1.49 to 1.56 Å and 1 Mg at 2.55 Å", "spin_on_each_atom": {"HSE06": 0.002, "DD-PBE0": 0.004, "r²SCAN": 0.0, "PBEsol": 0.007}, "spin_in_its_sphere_in_HSE06": {"s": -0.003, "p": -0.007}, "isotropic_a_MHz": {"HSE06": -19.4, "DD-PBE0": -17.3, "r²SCAN": -16.9, "PBEsol": -9.05}, "core's_part_of_a_in_HSE06_MHz": 0.92, "axial_b_MHz": {"HSE06": 1.79, "DD-PBE0": 1.83, "r²SCAN": 1.91, "PBEsol": 1.42}, "principal_values_in_HSE06_MHz": [-22.2, -20.2, -15.8], "axis_of_b_in_HSE06": "0.71 0.07 0.71"}, {"nucleus": "¹³C", "count": 3, "place_Å": "1.07 -1.05 -1.06", "from_the_nearest_atom_with_the_most_spin_Å": 3.03, "neighbours": "3 C at 1.48 to 1.49 Å and 1 Mg at 1.83 Å", "spin_on_each_atom": {"HSE06": 0.041, "DD-PBE0": 0.044, "r²SCAN": 0.045, "PBEsol": 0.092}, "spin_in_its_sphere_in_HSE06": {"s": 0.002, "p": 0.028}, "isotropic_a_MHz": {"HSE06": 6.88, "DD-PBE0": 6.12, "r²SCAN": 6.8, "PBEsol": 10.7}, "core's_part_of_a_in_HSE06_MHz": -5.94, "axial_b_MHz": {"HSE06": 5.54, "DD-PBE0": 5.93, "r²SCAN": 6.16, "PBEsol": 11.1}, "principal_values_in_HSE06_MHz": [18.0, 1.36, 1.32], "axis_of_b_in_HSE06": "-0.39 0.65 0.65"}, {"nucleus": "¹³C", "count": 3, "place_Å": "-0.01 3.57 3.57", "from_the_nearest_atom_with_the_most_spin_Å": 3.68, "neighbours": "4 C at 1.52 to 1.54 Å", "spin_on_each_atom": {"HSE06": 0.01, "DD-PBE0": 0.01, "r²SCAN": 0.01, "PBEsol": 0.007}, "spin_in_its_sphere_in_HSE06": {"s": 0.001, "p": 0.006}, "isotropic_a_MHz": {"HSE06": 7.39, "DD-PBE0": 7.07, "r²SCAN": 7.84, "PBEsol": 4.77}, "core's_part_of_a_in_HSE06_MHz": -1.17, "axial_b_MHz": {"HSE06": 1.57, "DD-PBE0": 1.54, "r²SCAN": 1.63, "PBEsol": 1.05}, "principal_values_in_HSE06_MHz": [10.5, 5.9, 5.72], "axis_of_b_in_HSE06": "-0.39 0.65 0.65"}], "agreement_between_methods": {"about": "Each is against HSE06. The overlap is 1 − Σ|s − s′|/Σ(|s| + |s′|) over all atoms, and is 1 where their spins are the same. The counts and the mean are over the shells above that have a principal value of 5 MHz or more in HSE06, and the mean is of the changes' sizes, in the principal value whose axis lies nearest to that of HSE06's largest.", "DD-PBE0": {"overlap_of_the_atoms'_spins": 0.97, "shells_with_the_same_sign_of_a": "6 of 6", "same_strongest_shell": true, "mean_change_in_the_largest_principal_value_percent": 5}, "r²SCAN": {"overlap_of_the_atoms'_spins": 0.96, "shells_with_the_same_sign_of_a": "6 of 6", "same_strongest_shell": true, "mean_change_in_the_largest_principal_value_percent": 9}, "PBEsol": {"overlap_of_the_atoms'_spins": 0.72, "shells_with_the_same_sign_of_a": "6 of 6", "same_strongest_shell": true, "mean_change_in_the_largest_principal_value_percent": 54}}, "host_crystal": {"space_group": "Fd-3m", "primitive_cell_Å": ["0.0000 1.7799 -1.7799", "-1.7799 -1.7799 0.0000", "0.0000 1.7799 1.7799"], "supercell_matrix": [[-3, 0, 3], [-3, 0, -3], [-3, -6, -3]], "nearest_image_Å": 10.7}, "run_times": ["a rough start in PBEsol or PBEsol+U, an HSE06 relaxation, and the couplings in HSE06 and then in the three other methods, in VASP (216 atoms): 1,263 s on 16 vCPUs (Intel Xeon)."]}